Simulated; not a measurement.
{"material": "amorphous Si₆₃N₃₇ at 2.482 g/cm³", "nominal_atomic_percent": {"N": 37.0, "Si": 63.0}, "how_its_cells_were_made": "Learned potentials (NEPs) cooled 6 melts of about 100 atoms (starting temperature 3300 to 3900 K) at 5.8 to 25 K/ps, at the stated density. Of several coolings of each, the amorphous one of lowest energy was annealed by the learned potential PET-MAD. The amorphous ones were 6 from NEP89. VASP, in r²SCAN+rVV10 without spin, then relaxed each glass's atoms at 0 K. Springs hindered gas molecules from forming while it was hot. The density is an input. So fast a quench leaves far more dangling bonds than a real film has, and the composition may really crystallise or unmix.", "cell": "Number 2 of 6. One cell's values scatter about the glass's.", "atoms_in_the_cell": {"N": 38, "Si": 64}, "structure": {"method": "A learned potential's quench, last relaxed in r²SCAN+rVV10 by our DFT code.", "cubic_cell_side_angstrom": 11.594, "positions_angstrom": {"N": [[10.58, 8.48, 7.97], [5.81, 6.74, 2.71], [9.51, 3.04, 3.64], [11.22, 3.94, 10.27], [9.86, 3.36, 6.25], [0.79, 1.63, 6.13], [10.88, 9.48, 2.31], [8.42, 9.9, 6.31], [7.86, 7.56, 4.48], [10.28, 8.93, 5.05], [11.31, 1.58, 8.76], [8.43, 3.48, 8.17], [0.75, 10.76, 4.51], [0.86, 7.88, 4.04], [10.44, 0.47, 2.77], [7.36, 2.4, 5.51], [7.51, 5.53, 0.85], [11.53, 11.0, 0.11], [0.7, 2.04, 0.1], [10.99, 8.42, 10.95], [5.69, 9.23, 3.87], [8.65, 0.75, 7.46], [0.8, 6.6, 6.57], [8.8, 10.89, 0.74], [5.83, 0.09, 6.26], [2.72, 0.22, 11.23], [9.85, 10.7, 9.52], [1.71, 0.29, 2.14], [9.68, 1.5, 10.87], [0.75, 6.47, 9.35], [10.34, 5.64, 4.63], [8.32, 5.76, 6.51], [7.59, 4.87, 3.84], [11.15, 10.97, 7.01], [8.28, 10.0, 3.27], [1.08, 3.99, 7.79], [10.41, 5.58, 8.15], [2.74, 11.48, 6.62]], "Si": [[6.5, 9.77, 8.95], [6.7, 9.73, 2.49], [8.58, 9.11, 4.74], [8.66, 4.65, 11.47], [1.0, 11.49, 6.09], [0.33, 6.43, 4.87], [10.53, 3.84, 4.75], [7.07, 11.45, 0.94], [10.17, 9.58, 6.65], [7.24, 6.32, 7.78], [7.83, 3.09, 3.95], [2.35, 5.38, 4.37], [5.8, 7.89, 1.32], [9.57, 10.64, 2.29], [7.45, 4.32, 9.31], [4.04, 1.09, 0.45], [1.25, 0.45, 0.46], [0.07, 9.37, 0.72], [6.72, 6.61, 11.27], [4.27, 3.52, 11.42], [0.98, 2.26, 7.73], [0.13, 4.85, 8.97], [5.83, 0.49, 10.59], [4.07, 5.25, 7.87], [3.45, 0.2, 2.59], [9.92, 11.42, 11.11], [3.63, 11.47, 9.81], [9.35, 4.64, 7.28], [5.32, 6.78, 6.5], [3.01, 1.13, 7.93], [4.25, 10.67, 6.13], [7.11, 1.97, 1.93], [0.57, 3.19, 1.47], [4.83, 8.83, 7.45], [10.23, 0.27, 8.22], [0.48, 0.46, 3.36], [6.68, 5.27, 2.4], [0.38, 6.95, 11.0], [10.23, 2.17, 2.38], [2.47, 7.66, 3.37], [3.97, 9.73, 3.93], [2.38, 3.4, 3.24], [6.11, 7.54, 4.24], [4.24, 9.26, 9.59], [0.77, 2.44, 4.59], [11.16, 2.25, 10.37], [11.54, 9.28, 3.94], [7.37, 11.08, 7.09], [8.89, 2.45, 0.53], [11.4, 6.99, 7.92], [9.97, 8.94, 9.58], [5.79, 2.74, 9.81], [4.5, 5.77, 10.39], [5.37, 3.42, 1.9], [4.67, 2.85, 7.68], [8.56, 6.01, 4.83], [4.34, 2.15, 3.67], [3.92, 7.87, 11.43], [7.82, 7.89, 9.5], [8.53, 2.37, 6.85], [5.73, 1.83, 5.78], [10.99, 4.93, 0.15], [1.93, 7.94, 0.98], [1.97, 5.25, 6.81]]}}, "density": {"method": "It's an input.", "g_per_cm3": 2.48}, "pressure": {"method": "The static pressure at that density, in r²SCAN+rVV10 by our DFT code.", "known_error": "It was within 1.5 GPa of VASP's in 19 films. It depends on the quench, and isn't a prediction of a deposited film's stress.", "gpa": -2.8}, "thermal_conductivity": {"method": "Calculated by the harmonic theory of Allen and Feldman, in r²SCAN+rVV10 without spin, by our plane-wave PAW DFT code. That relaxed the cell's atoms again at its volume, to 0.003 eV/Å, and found its force constants by perturbation theory, at 500 eV and the k-point (¼, ¼, ¼). They were interpolated to 4×4×4 wavevectors, with the long-ranged forces of the Born charges. A mode's diffusivity sums its couplings to the others by the heat flux, and we gave that sum's delta function a Gaussian's standard deviation of 1.4 meV, which is four spacings of the lower half of the modes. The modes have Bose–Einstein statistics, and the structure is frozen at every temperature. Anharmonicity, the long free paths of sound waves, any electrons' heat and a film's interfaces are left out.", "known_error": "It failed its check, and can read far too low. For 17 films of silicon nitride, silicon and carbon at room temperature, it gave a median 0.7 of the measured value, and 0.4 to 1.0 for eight in ten. It told them apart no better than one constant does. Hydrogenated silicon came out at a third of the measured value, and a bulk diamond-like carbon at under a tenth. Three carbon films read 0.8 to 1.5 at room temperature, and 0.4 to 0.9 at 100 K.", "cautions": ["Some of these results are doubtful; see the notes after them."], "at_300_k_w_per_m_k": 0.888, "along_x_y_and_z_at_300_k_w_per_m_k": [0.692, 0.971, 1.0], "by_temperature_w_per_m_k": {"100 K": 0.42, "150 K": 0.614, "200 K": 0.743, "250 K": 0.829, "300 K": 0.888, "400 K": 0.961, "500 K": 1.0, "600 K": 1.03}, "notes_on_the_results": {"cautions": ["In this cell, halving or doubling the Gaussian changes the value at 100 K by 17%."]}}, "dielectric_response": {"method": "Perturbation theory in r²SCAN+rVV10 by our DFT code, on a shifted 2×2×2 mesh, with the ions' part from the harmonic modes at Γ. One soft mode can dominate that part in a cell.", "known_error": "These weren't checked against measurements, and defect levels in a quenched cell's gap can inflate them. In 16 cells the electronic constant was a median 7% above that of a method in VASP, and the static one 11%.", "electronic_dielectric_constant": 9.03, "static_dielectric_constant": 12.4, "mean_born_charges_e": {"N": -2.96, "Si": 1.75}}, "run_times": ["r²SCAN+rVV10 relaxation, perturbation theory with a field and Allen–Feldman sums in our DFT code (102 atoms): 826 s on 16 vCPUs (AMD EPYC)."]}